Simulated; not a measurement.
{"formula": "Mg2Rh5CuSi2", "space_group": "P4/mbm", "property": "relaxed structure and formation energy", "method": {"name": "r²SCAN", "program": "dft", "known_error": "On alloys and other crystals with few anions or none in our tests, it missed measured formation enthalpies by 0.05 eV per atom and volumes by 1.5% on average. Its competing phases and elements may have used any of our builds. Put on one zero, their energies agreed within 0.13 meV per atom in nine of ten, but about one magnetic run in fifty ended in another state."}, "notes": ["A learned potential took the relaxation's first steps, and DFT finished it. No distortion of lower symmetry was looked for, except any that an order of spins or orbitals brings, so the crystal may be unstable against one.", "The hull is built from a list of measured and predicted phases of these elements, in the same method. Most of those were relaxed by a learned potential and then loosely by DFT, which in a few left the potential's cell as it was.", "In our tests the cohesive energies of 22 transition metals missed by 0.4 eV per atom on average, and a compound carries its elements' errors in proportion.", "The states at the Fermi level are averaged over about 0.1 eV.", "A label such as Rh1 counts that element's sites, in the structure's order.", "The formation energy is relative to hcp Mg, fcc Rh, fcc Cu and diamond Si.", "Our list of phases has no other structure of this formula, so none was compared."], "values": {"formation_energy_eV_per_atom": -0.625, "energy_above_hull_meV_per_atom": 67, "cohesive_energy_eV_per_atom": 5.01, "band_gap_eV": 0.0, "states_at_fermi_level_per_eV_per_atom": 0.4, "unenhanced_sommerfeld_coefficient_mJ_per_K2_per_mol_of_atoms": 0.95, "density_g_per_cm3": 7.92, "volume_Å3_per_atom": 14.32, "magnetic_order": "none", "dimensions_of_bonding": 3, "is_polar": false, "nearest_neighbours_Å": {"Rh–Si": 2.3, "Rh–Cu": 2.58, "Mg–Si": 2.66}, "neighbours": {"Mg": "3 Si (1 at 2.66 and 2 at 2.92 Å), 10 Rh (2 at 2.79, 4 at 2.94 and 4 at 3.05 Å) and 2 Mg at 3.14 Å", "Rh1": "4 Si at 2.38 Å, 4 Mg at 2.79 Å and 6 Rh (4 at 2.93 and 2 at 3.14 Å)", "Rh2": "2 Si at 2.30 Å (86° apart), 2 Cu at 2.58 Å, 6 Rh at 2.90 to 3.14 Å and 4 Mg (2 at 2.94 and 2 at 3.05 Å)", "Cu": "8 Rh at 2.58 Å [cube]", "Si": "6 Rh (4 at 2.30 and 2 at 2.38 Å) and 3 Mg (1 at 2.66 and 2 at 2.92 Å)"}, "shortest_distances_of_other_pairs_Å": {"Cu–Cu": 3.14, "Si–Si": 3.14, "Mg–Cu": 3.55, "Cu–Si": 3.73}, "lowest_mixture_of_other_formulas": [{"formula": "MgRh4Si2", "space_group": "Pnma", "share_of_atoms": 0.479, "formation_energy_eV_per_atom": -0.825, "structure_is_by_analogy": true}, {"formula": "Mg2Rh3Si", "space_group": "Cmmm", "share_of_atoms": 0.379, "formation_energy_eV_per_atom": -0.768, "structure_is_from": "Alexandria"}, {"formula": "Cu", "share_of_atoms": 0.1}, {"formula": "MgRh7", "space_group": "Fm-3m", "share_of_atoms": 0.042, "formation_energy_eV_per_atom": -0.15, "structure_is_from": "Alexandria"}], "energy_above_that_mixture_meV_per_atom": 67}, "structure": {"cell": {"a": 9.558, "c": 3.136}, "sites": [["Mg", "4g", 0.1706, 0.6706, 0], ["Rh", "2c", 0, 0.5, 0.5], ["Rh", "8j", 0.0713, 0.2021, 0.5], ["Cu", "2a", 0, 0, 0], ["Si", "4g", 0.3671, 0.8671, 0]], "relaxed_in": "r²SCAN", "before_relaxation": {"source": "a calculated one from the Alexandria database", "space_group": "P4/mbm", "cell": {"a": 9.675, "c": 3.163}, "sites": [["Mg", "4g", 0.171, 0.671, 0], ["Rh", "2c", 0, 0.5, 0.5], ["Rh", "8j", 0.071, 0.2024, 0.5], ["Cu", "2a", 0, 0, 0], ["Si", "4g", 0.3676, 0.8676, 0]]}}, "notes_on_the_results": {"notes": ["No lower state came from starting with parallel spins."]}, "run_times": {"relaxation_and_ground_state": ["The learned potential PET-MAD, first guess at the structure, which DFT may not use (20 atoms): 18 s on 4 vCPUs (AMD EPYC).", "r²SCAN single point, 4 runs (20 atoms): from 28 s (108 k-points, light settings) to 57 s (108 k-points, spin-polarised, light settings) on 4 vCPUs (Intel Xeon), summing to 3.0 min.", "r²SCAN single point (20 atoms, 324 k-points): 6 s on 16 vCPUs (AMD EPYC).", "r²SCAN relaxation, 2 runs (20 atoms): 9 s (126 k-points, 4 steps) and 34 s (324 k-points, 5 steps) on 16 vCPUs (Intel Xeon).", "r²SCAN single point with band energies (20 atoms, 144 k-points, bands at 108 k-points): 34 s on 16 vCPUs (Intel Xeon).", "Together these used 36 vCPU-minutes."]}}